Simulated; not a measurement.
{"formula": "InNb(PO4)2", "space_group": "C2/m", "property": "band gap", "method": {"name": "HSE06, without phonons or spin–orbit coupling, but for the values that name the coupling", "program": "dft", "known_error": "In our tests on 25 oxides of early transition metals to which it gave 2 to 4 eV, HSE06 missed the measured gap, mostly an edge of absorption, by 0.4 eV on average, and was usually too wide."}, "notes": ["Coordinates of k are in the reciprocal axes of the conventional cell."], "values": {"band_gap_eV": 2.73, "gap_type": "indirect", "valence_top_at": "zone-boundary point k = (1, 0, −0.5)", "conduction_bottom_at": "zone-boundary point k = (0, 0, 0.5)", "least_direct_gap_eV": 2.77, "least_direct_gap_at": "zone-boundary point k = (1, 0, −0.5)", "band_gap_with_spin_orbit_eV": 2.72}, "structure": {"cell": {"a": 8.609, "b": 5.254, "c": 8.346, "beta": 91.72}, "sites": [["In", "2a", 0, 0, 0], ["Nb", "2c", 0, 0, 0.5], ["P", "4i", 0.353, 0, 0.7043], ["O", "4i", 0.2134, 0, 0.5805], ["O", "4i", 0.3067, 0, 0.8735], ["O", "8j", 0.0479, 0.2636, 0.3398]], "relaxed_in": "r²SCAN", "starting_structure": "a calculated one, made by putting other elements into a structure from the Materials Project or the Crystallography Open Database and relaxing it with the learned potential PET-OMat"}, "ground_state": {"method": "r²SCAN", "program": "dft", "energy_above_hull_meV_per_atom": 78, "band_gap_eV": 2.07, "magnetic_order": "none"}, "notes_on_the_results": {"notes": ["The gap with spin–orbit coupling is HSE06's, less the 0.01 eV that the coupling takes from the gap in r²SCAN on this structure."]}, "run_times": {"this_property": ["HSE06 single point with band energies (12 atoms, 63 k-points, bands at 6 k-points): 19 s on 16 vCPUs (AMD EPYC).", "r²SCAN+SOC single point with band energies (12 atoms, 48 k-points, with a search for the band edges over many further k-points): 13 s on 16 vCPUs (AMD EPYC).", "Together these used 8.5 vCPU-minutes.", "Of these, the runs added for a study of the band edges with spin–orbit coupling (methods run: r²SCAN+SOC) used 3.5 vCPU-minutes.", "A calculation may also rest on runs that weren't added for it."]}}